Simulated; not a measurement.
{"formula": "Ca2YCu", "space_group": "P4mm", "property": "plasma frequency and Fermi velocity", "method": {"name": "r²SCAN", "program": "The DFT code and BoltzTraP2 26.3.1", "known_error": "In our tests on 28 metals, its plasma frequencies missed the measured ones by 13% in the median and were mostly too high, most of all in the magnets Fe and FeSn, at 1.7 and 2.6 times the measured."}, "notes": ["BoltzTraP2 interpolated the bands from 165 irreducible k-points. The sums over the Fermi surface are at 300 K, without spin–orbit coupling. The plasma frequency is Drude's, unscreened. All electrons are taken to have one mean free path λ, which isn't calculated. Correlations that make electrons heavier are left out.", "These are the figures of the magnetic order that is given, and can change much with that order.", "The remaining notes are on the crystal's structure and ground state.", "r²SCAN can give a metal moments that are too large, or that the real one lacks, and can choose the wrong order."], "caution": "The crystal's structure or ground state is in some doubt; see the notes after the results.", "structure": {"cell": {"a": 3.587, "c": 9.479}, "sites": [["Ca", "1a", 0, 0, 0], ["Ca", "1b", 0.5, 0.5, 0.3371], ["Y", "1a", 0, 0, 0.646], ["Cu", "1b", 0.5, 0.5, 0.7984]], "relaxed_in": "r²SCAN", "starting_structure": "a calculated one from the Alexandria database"}, "values": {"plasma_frequency_eV": 2.94, "rms_fermi_velocity_1e5_m_per_s": 4.0, "resistivity_times_mean_free_path_1e-16_ohm_m2": 24.9, "lowest_plasma_frequency_eV": 2.84, "highest_plasma_frequency_eV": 3.13, "resistivity_times_mean_free_path_along_best_axis_1e-16_ohm_m2": 22.2, "resistivity_times_mean_free_path_along_worst_axis_1e-16_ohm_m2": 26.4, "spin_polarisation_of_current_percent": 6}, "ground_state": {"method": "r²SCAN", "program": "dft", "energy_above_hull_meV_per_atom": 87, "magnetic_order": "ferromagnetic", "kind_of_order_is_decided_in_this_method": false}, "notes_on_the_results": {"notes": ["The plasma frequency is 2.84 eV in the ab plane and 3.13 along c, with a root mean square of 2.94.", "The resistivity times λ is 26.4 × 10⁻¹⁶ Ω m² in the ab plane and 22.2 along c, with a harmonic mean of 24.9.", "The mean plasma frequency is 2.14 eV for the majority spin and 2.01 eV for the minority spin, which add in squares. In these sums the two spins have 0.43 and 0.20 states per eV and atom, with root-mean-square velocities of 3.52 and 4.91 × 10⁵ m/s. With one relaxation time, the current's spin polarisation is 6%, in favour of the majority spin.", "The remaining notes are on the crystal's structure and ground state.", "The magnetic order is undecided, since no order with opposed spins was tried."]}, "run_times": {"this_property": ["r²SCAN single point with band energies, 3 runs (4 atoms, 1,690 k-points, spin-polarised): from 19 s (bands at 72 k-points) to 24 s (bands at 320 k-points) on 16 vCPUs (AMD EPYC), summing to 63 s.", "BoltzTraP2, band interpolation and Boltzmann transport, 2 runs (4 atoms, 7 bands): 5 s (165 irreducible k-points) and 6 s (72 irreducible k-points) on 4 vCPUs (AMD EPYC).", "Together these used 18 vCPU-minutes."]}}